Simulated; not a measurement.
{"property": "how strain changes a point defect's energies", "host": "orthorhombic NiSi", "formula": "NiSi", "defect": "Al on a site of Ni", "symbol": "Al_Ni", "method": "Plane-wave PAW DFT, in a supercell of 96 sites with 4×4×4 k-points, Methfessel–Paxton smearing of 0.2 eV and the defect's own symmetry, at 0 K and without vibrations, dispersion or spin–orbit coupling. It started on that site and was rattled and relaxed, and no other site was searched. PBEsol relaxed the atoms to 0.005 eV/Å without strain, and to 0.01 at each strain of the series. r²SCAN and RPBE each moved the atoms again, without strain. Each method has its own lattice and elastic constants, and its cutoff's middle is 390 eV in PBEsol, 570 eV in r²SCAN and 390 eV in RPBE. Each relaxed cell was searched for lower electronic states of that symmetry. A strained one starts from the unstrained structure and magnetic order, so another form may come lower under strain. Dipoles come from the stress less the perfect supercell's, averaged over the defect's own symmetry.", "known_error": "On about 4×4×4 k-points the main method (PBEsol, or RPBE in Fe, Co and Ni) missed 63 measured volumes of solutes and vacancies in elemental metals by just over 25% of their mean size on average, with every clear sign right, which narrowly fails a mark that was set beforehand. It was worst in iron and for both vacancies that were checked, whose contractions came out about twice the measured ones. No compound was checked. The series' departures from straight lines depend on the k-mesh, and are unsure.", "definitions": "Strain and stress are positive in tension. The conventional cell's a lies along x and its b in the plane of x and y, and tensors are listed as xx, yy, zz, yz, xz and xy. The elastic dipole is minus the formation energy's slope in the strain, with the atoms' chemical potentials fixed. The relaxation volume is that energy's slope in the pressure, where 1 Å³ is 6.24 meV/GPa. It's the crystal's change of volume at a fixed number of sites. An atom's listed neighbours are only its nearest, and may leave out bonds that are over about a tenth longer. Under biaxial strain the crystal is a film on the named plane with a free face, and under uniaxial stress a bar along the named direction with free sides, both by linear elasticity.", "notes": ["In this host the slopes under biaxial strain or uniaxial stress depend on the k-mesh, and are rough. In four repeats on a finer k-mesh in this host, a slope under biaxial strain or uniaxial stress moved by 12 to 43% of its record's largest."], "host_crystal": {"space_group": "Pnma", "a_b_c_Å": {"PBEsol": [5.099, 3.359, 5.511], "r²SCAN": [5.111, 3.345, 5.568], "RPBE": [5.213, 3.378, 5.667]}, "volume_per_atom_Å3": {"PBEsol": 11.8, "r²SCAN": 11.9, "RPBE": 12.48}, "bulk_modulus_GPa": {"PBEsol": 182, "r²SCAN": 179, "RPBE": 156}, "elastic_constants_in_PBEsol_GPa": {"C11": 294, "C12": 178, "C13": 100, "C22": 244, "C23": 165, "C33": 246, "C44": 119, "C55": 142, "C66": 141}}, "structure_in_PBEsol": {"point_group_within_0.04_Å": "m", "in_words": "One Al has 6 Si at 2.42 to 2.56 Å and 4 Ni at 2.54 to 2.66 Å, and lies on a site of Ni, which in the perfect crystal has 6 neighbours at a mean 2.33 Å.", "nearest_atoms_Å": ["Al 0.00 0.00 0.00", "Si -1.86 0.00 -1.55", "Si -1.03 -1.75 1.44", "Si -1.03 1.75 1.44", "Si 1.66 1.81 -0.52", "Si 1.66 -1.81 -0.52", "Ni 2.43 0.00 0.74", "Si 0.84 0.00 2.41", "Ni -0.13 1.66 -1.97", "Ni -0.13 -1.66 -1.97", "Ni -2.55 0.00 0.75"]}, "Bader_charges_and_volumes_in_PBEsol": "Al +1.93 e and 5.6 Å³; the perfect host's Ni -0.57 e and 12.2 Å³; the perfect host's Si +0.57 e and 11.4 Å³", "elastic_dipole_eV": {"PBEsol": [8.5, 10.9, 6.9, 0.0, -1.3, 0.0], "r²SCAN": [8.2, 11.0, 7.0, 0.0, -1.3, 0.0], "RPBE": [7.3, 9.8, 6.1, 0.0, -1.2, 0.0]}, "relaxation_volume_Å3": {"PBEsol": 7.1, "r²SCAN": 7.4, "RPBE": 7.5}, "slopes_of_the_formation_energy": {"meV_per_%_of_biaxial_strain": {"(0 0 1)": {"PBEsol": -121, "r²SCAN": -123, "RPBE": -109}}, "meV_per_%_of_strain_under_uniaxial_stress": {"[1 0 0]": {"PBEsol": -5, "r²SCAN": -4, "RPBE": 2}}}, "agreement_of_the_methods": "Each of the defect's volumes and slopes has 3 methods. Of the 2 that aren't close to zero, they agree on every sign, and their range is a median 8% of the largest size.", "series_in_PBEsol": {"hydrostatic_pressure": {"volume_change_%": [-1.5, 0.0, 1.5], "pressure_GPa": [2.82, 0.0, -2.63], "defect": {"change_in_formation_energy_meV": [122, 0, -120], "mean_distance_from_Al_to_its_6_nearest_Si_Å": [2.483, 2.496, 2.51]}}, "biaxial_strain_on_(0 0 1)": {"strain_%": [-2.0, -1.0, 0.0, 1.0, 2.0], "stress_GPa": [-6.68, -3.2, 0.0, 2.91, 5.59], "volume_change_per_unit_strain": 0.92, "defect": {"change_in_formation_energy_meV": [201, 112, 0, -122, -233], "mean_distance_from_Al_to_its_6_nearest_Si_Å": [2.471, 2.483, 2.496, 2.51, 2.523]}}, "uniaxial_stress_along_[1 0 0]": {"strain_%": [-1.0, 0.0, 1.0], "stress_GPa": [-1.74, 0.0, 1.46], "volume_change_per_unit_strain": 0.32, "defect": {"change_in_formation_energy_meV": [4, 0, -9], "mean_distance_from_Al_to_its_6_nearest_Si_Å": [2.493, 2.496, 2.499]}}}, "run_times": ["PBEsol relaxation, in the DFT code (96 atoms): 13 s on 32 vCPUs (AMD EPYC).", "PBEsol relaxation and search for lower states of the perfect supercell, in the DFT code (96 atoms): 40 s on 32 vCPUs (AMD EPYC).", "PBEsol relaxation and search for lower states, in the DFT code (96 atoms): 121 s on 32 vCPUs (AMD EPYC).", "PBEsol relaxations and searches for lower states under strain of the perfect supercell, in the DFT code, 3 runs (96 atoms): 86 to 167 s each on 32 vCPUs (AMD EPYC).", "PBEsol relaxations and searches for lower states under strain, in the DFT code, 3 runs (96 atoms): 203 to 471 s each on 32 vCPUs (AMD EPYC).", "r²SCAN relaxation and search for lower states of the perfect supercell, in the DFT code (96 atoms): 93 s on 32 vCPUs (AMD EPYC).", "r²SCAN relaxation and search for lower states, in the DFT code (96 atoms): 224 s on 32 vCPUs (AMD EPYC).", "RPBE relaxation and search for lower states of the perfect supercell, in the DFT code (96 atoms): 44 s on 32 vCPUs (AMD EPYC).", "RPBE relaxation and search for lower states, in the DFT code (96 atoms): 109 s on 32 vCPUs (AMD EPYC)."]}